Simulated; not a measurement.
{"formula": "Sc8P3NS3", "space_group": "R-3m", "property": "electric field gradients and quadrupole couplings", "method": {"name": "r²SCAN", "program": "dft", "known_error": "In our tests on 74 crystals, 83 quadrupole couplings of various elements lay typically 10% from the measured ones, and within 25% four times in five, though small ones can be far off."}, "notes": ["The gradients are for atoms at rest. Vzz is the tensor's principal value of largest size. A coupling is the size of eQVzz/h, for the isotope's tabulated quadrupole moment Q (Stone, IAEA, INDC(NDS)-0833, 2021). A site's number counts its element's sites in the structure's order."], "caution": "Some of these results are doubtful; see the notes after them.", "values": {"sites": {"Sc1": {"Vzz_1e21_V_per_m2": 0.3, "asymmetry": 0.0, "Vzz_axis": "along c", "isotope": "45Sc", "quadrupole_coupling_size_MHz": 1.59, "highest_NQR_line_MHz": 0.341}, "Sc2": {"Vzz_1e21_V_per_m2": 0.96, "asymmetry": 0.1, "Vzz_axis": "at 15° to its shortest bond (to N)", "isotope": "45Sc", "quadrupole_coupling_size_MHz": 5.1, "highest_NQR_line_MHz": 1.09}, "P": {"Vzz_1e21_V_per_m2": 0.67, "asymmetry": 0.88}, "N": {"Vzz_1e21_V_per_m2": 0.27, "asymmetry": 0.0, "isotope": "14N", "quadrupole_coupling_size_MHz": 0.136, "highest_NQR_line_MHz": 0.102}, "S": {"Vzz_1e21_V_per_m2": 1.23, "asymmetry": 0.01, "isotope": "33S", "quadrupole_coupling_size_MHz": 2.07, "highest_NQR_line_MHz": 1.04}}}, "structure": {"cell": {"a": 7.306, "c": 17.952}, "sites": [["Sc", "6c", 0, 0, 0.2468], ["Sc", "18h", 0.1504, 0.8496, 0.5735], ["P", "9d", 0.5, 0, 0.5], ["N", "3b", 0, 0, 0.5], ["S", "9e", 0.5, 0, 0]], "relaxed_in": "r²SCAN", "starting_structure": "a calculated one from the Alexandria database"}, "ground_state": {"method": "r²SCAN", "program": "dft", "energy_above_hull_meV_per_atom": 80, "magnetic_order": "none"}, "notes_on_the_results": {"notes": ["At P, N and S, a coarser mesh of k-points may change the gradient by up to a quarter, or by 0.04 × 10²¹ V/m² where it is small.", "Where the asymmetry is near 1, Vzz's sign and axis say little."]}, "run_times": {"this_property": ["r²SCAN single point with electric field gradients, 2 runs (15 atoms): 5 s (7×7×7 k-mesh) and 14 s (9×9×9 k-mesh) on 16 vCPUs."]}}